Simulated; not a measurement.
{"material": "amorphous Ta₅₄Al₂₉Ti₁₇ oxide", "family": "optical oxide films and glasses", "design": {"base": "Ta", "second": "Al", "second_percent": 29, "third": "Ti", "third_percent": 17, "fourth": null, "fourth_percent": 0}, "nominal_atomic_percent": {"Al": 9.28, "O": 68.0, "Ta": 17.28, "Ti": 5.44}, "method": "One cell of this glass, which learned potentials quenched from the melt and DFT then relaxed. One cell's values scatter about the glass's. Springs kept the hot anions from pairing. So fast a quench leaves more disorder than a real glass has, and the composition may really crystallise or unmix. VASP then calculated the cells in r²SCAN+rVV10 at one k-point, without spin. A cell counts as relaxed if no force is over 0.15 eV/Å. A learned potential proposes how the ions follow a strain or a field, and directions in which it slides are pinned. That can leave one cell's modulus a fifth too high. The moduli are Voigt's averages, an upper bound. Neighbours are counted within 1.32 times the cation's usual distance to its three nearest anions, and their means are over the cations. The mean bond length averages each kind of bond's median. The formation energy is from the elements' crystals and molecules, whose runs had their own cutoff and k-meshes, with no correction. The electrons' responses are plain r²SCAN's. The spectrum is of independent electrons on a finer mesh, with the empty bands raised by HSE06's shift. Tauc's line is fitted where α is 30,000 to 200,000 per cm, and no gap is given where it ends well below the cells' lowest transitions. The index is at 633 nm, from ε∞ in a finite field, with that spectrum's dispersion.", "check_against_measurements": {"summary": "Against measurements on dense films and bulk glasses of oxides and oxynitrides, this method's mean error, and its root-mean-square error in a change, were: density 1% low and 5% (45 cases); Young's modulus 18% low and 21% (29 cases); index 1% high and 3% (34 cases); dielectric constant κ 3% low and 37% (76 cases); Tauc gap 13% low and 23% (31 cases, and 1 with no value). Over amorphous materials of all sorts, they were 1% high and 2% for 50 bond lengths, and 1% high and 13% for 53 coordination numbers. No formation energy or thermal conductivity was compared.", "properties": {"density": {"bar": "met", "least_change_taken_as_resolved": "12%"}, "Young's modulus": {"bar": "missed, with an error in a change of 21% (23% among films), against a bar of 11% and 64% for predicting no change", "least_change_taken_as_resolved": "26%"}, "refractive index": {"bar": "missed, with an error in a change of 4.1% among films, against a bar of 3.5% and 19% for predicting no change", "least_change_taken_as_resolved": "7%"}, "dielectric constant κ": {"bar": "missed, with an error in a change of 37% (45% among films), against a bar of 15% and 90% for predicting no change", "least_change_taken_as_resolved": "57%"}, "Tauc gap": {"bar": "missed, with an error in a change of 23%, against a bar of 9% and 39% for predicting no change", "least_change_taken_as_resolved": "26%"}, "mean bond length": {"bar": "missed, with an error in a change of 2.7% among films, against a bar of 2% and 22% for predicting no change", "least_change_taken_as_resolved": "4%"}, "mean coordination number": {"bar": "missed, with an error in a change of 13% (15% among films), against a bar of 10% and 69% for predicting no change", "least_change_taken_as_resolved": "17%"}}}, "atoms_in_the_cell": {"Al": 9, "O": 68, "Ta": 17, "Ti": 6}, "density_g_per_cm3": 5.831, "youngs_modulus_gpa": 109.645, "mean_coordination": 5.312, "mean_bond_length_angstrom": 1.903, "formation_energy_ev_per_atom": -3.103, "static_dielectric_constant": 13.806, "refractive_index": 1.992, "tauc_gap_ev": 4.439, "bulk_modulus_gpa": 79.286, "shear_modulus_gpa": 43.184, "electronic_dielectric_constant": 3.819, "hse06_gap_between_levels_at_gamma_ev": 4.32, "failures": [], "structure_from_the_learned_potential": {"cubic_cell_side_angstrom": 11.146, "positions_angstrom": {"Al": [[0.979, 10.553, 7.186], [7.581, 4.965, 9.107], [10.695, 0.796, 1.01], [10.413, 0.632, 9.624], [1.757, 7.291, 7.575], [5.621, 9.425, 4.597], [8.215, 4.534, 5.875], [10.476, 8.739, 8.176], [1.042, 6.038, 4.294]], "O": [[1.872, 6.544, 5.871], [3.719, 4.429, 10.574], [5.112, 10.547, 7.731], [9.762, 1.917, 10.976], [8.576, 4.137, 4.01], [2.196, 1.798, 4.616], [6.761, 3.501, 5.992], [4.472, 7.633, 10.028], [3.898, 0.414, 1.136], [6.453, 9.817, 3.104], [5.079, 3.967, 2.231], [9.089, 10.231, 4.326], [1.289, 3.1, 6.658], [10.544, 1.998, 4.342], [10.459, 6.228, 4.074], [4.222, 6.48, 1.172], [0.03, 7.154, 8.77], [8.391, 0.512, 9.379], [3.343, 9.972, 9.633], [0.243, 9.433, 3.091], [2.722, 2.738, 2.006], [7.736, 1.555, 4.162], [1.658, 7.111, 3.015], [9.109, 5.324, 1.59], [7.435, 0.274, 0.64], [8.024, 6.202, 5.192], [10.745, 4.966, 10.641], [4.305, 8.283, 4.623], [0.915, 8.799, 7.118], [5.368, 1.591, 3.291], [7.169, 0.852, 6.693], [6.723, 6.229, 2.918], [0.051, 0.176, 5.842], [8.19, 3.671, 10.172], [5.921, 4.321, 8.768], [10.977, 10.429, 8.548], [6.836, 8.633, 5.556], [0.724, 0.792, 2.423], [8.052, 2.782, 1.461], [8.399, 6.244, 10.015], [9.448, 0.487, 2.388], [8.704, 8.071, 3.103], [9.592, 3.591, 6.414], [9.331, 8.603, 9.62], [7.935, 5.494, 7.462], [7.884, 8.887, 0.956], [4.572, 2.537, 5.77], [1.969, 9.622, 0.939], [5.673, 2.48, 0.245], [10.506, 7.687, 0.837], [6.267, 7.744, 7.977], [9.19, 8.351, 7.031], [4.954, 5.734, 6.44], [5.221, 11.015, 5.177], [10.587, 1.733, 8.21], [3.358, 1.62, 10.085], [6.169, 1.72, 9.229], [3.541, 8.051, 7.34], [10.635, 3.061, 1.99], [0.891, 0.733, 10.766], [6.625, 9.786, 9.518], [3.795, 5.725, 4.116], [9.985, 10.612, 11.123], [1.235, 4.332, 3.883], [2.453, 6.238, 8.827], [2.343, 0.525, 7.172], [3.805, 3.165, 7.901], [1.744, 7.029, 0.248]], "Ta": [[10.692, 10.975, 3.924], [8.249, 9.842, 10.618], [3.227, 6.327, 10.528], [4.509, 2.976, 9.688], [8.929, 2.531, 3.124], [10.141, 6.76, 10.342], [4.795, 8.839, 8.564], [4.975, 5.724, 2.647], [2.635, 11.051, 10.945], [7.647, 7.443, 6.678], [1.269, 2.621, 3.193], [10.805, 2.239, 6.477], [0.98, 8.214, 1.713], [8.752, 6.251, 3.293], [6.107, 1.467, 5.193], [7.606, 1.834, 10.792], [4.537, 2.117, 1.8]], "Ti": [[2.799, 2.047, 6.399], [3.761, 6.89, 5.556], [6.642, 0.209, 8.298], [9.636, 3.935, 0.515], [5.295, 4.087, 6.958], [8.108, 9.784, 2.652]]}}, "structure_relaxed_by_dft": {"cubic_cell_side_angstrom": 11.016, "positions_angstrom": {"Al": [[1.024, 10.453, 7.137], [7.567, 4.95, 9.021], [10.596, 0.839, 1.053], [10.314, 0.616, 9.539], [1.735, 7.181, 7.465], [5.479, 9.216, 4.405], [8.15, 4.51, 5.78], [10.394, 8.617, 8.033], [0.969, 5.956, 4.276]], "O": [[1.842, 6.43, 5.8], [3.665, 4.383, 10.542], [5.04, 10.423, 7.604], [9.625, 1.866, 10.833], [8.467, 4.107, 3.956], [2.175, 1.789, 4.608], [6.753, 3.409, 5.939], [4.402, 7.494, 9.925], [3.838, 0.557, 1.183], [6.313, 9.75, 2.977], [4.859, 4.211, 2.132], [8.906, 10.113, 4.297], [1.325, 3.158, 6.659], [10.377, 1.964, 4.329], [10.287, 6.253, 4.046], [3.875, 6.626, 1.256], [0.126, 7.03, 8.559], [8.316, 0.446, 9.257], [3.377, 9.845, 9.568], [0.237, 9.239, 3.15], [2.577, 2.836, 1.926], [7.589, 1.47, 4.041], [1.676, 6.926, 2.961], [9.051, 5.212, 1.581], [7.359, 0.214, 0.664], [7.84, 6.157, 5.091], [10.784, 4.802, 10.53], [4.421, 7.799, 4.136], [0.956, 8.718, 6.97], [5.233, 1.803, 3.29], [7.126, 0.729, 6.544], [6.59, 6.223, 2.776], [0.055, 0.192, 5.833], [8.126, 3.591, 10.011], [5.897, 4.317, 8.708], [10.913, 10.283, 8.5], [6.582, 8.553, 5.559], [0.743, 0.703, 2.477], [7.915, 2.741, 1.426], [8.533, 6.088, 9.955], [9.34, 0.479, 2.387], [8.541, 8.042, 3.039], [9.564, 3.655, 6.341], [9.341, 8.429, 9.524], [7.88, 5.448, 7.367], [7.719, 8.718, 0.905], [4.571, 2.478, 5.779], [1.995, 9.465, 0.965], [5.629, 2.521, 0.236], [10.304, 7.623, 0.937], [6.252, 7.554, 8.017], [9.063, 8.316, 6.919], [5.062, 5.734, 6.362], [5.014, 10.804, 4.993], [10.474, 1.733, 8.147], [3.335, 1.602, 9.917], [6.105, 1.688, 9.097], [3.573, 7.944, 7.162], [10.522, 2.88, 1.904], [0.906, 0.758, 10.695], [6.543, 9.636, 9.39], [3.678, 5.383, 4.23], [9.895, 10.461, 0.041], [1.057, 4.252, 3.919], [2.494, 6.113, 8.668], [2.36, 0.559, 7.162], [3.77, 3.261, 7.806], [1.437, 6.915, 0.048]], "Ta": [[10.542, 10.812, 3.948], [8.206, 9.656, 10.467], [3.112, 6.236, 10.421], [4.478, 2.977, 9.565], [8.798, 2.49, 3.078], [10.282, 6.662, 10.271], [4.776, 8.719, 8.49], [4.76, 5.97, 2.727], [2.65, 10.95, 10.878], [7.523, 7.373, 6.608], [1.212, 2.576, 3.175], [10.729, 2.267, 6.427], [0.953, 8.106, 1.744], [8.598, 6.22, 3.213], [5.989, 1.351, 5.101], [7.507, 1.776, 10.669], [4.441, 2.353, 1.784]], "Ti": [[2.793, 2.072, 6.366], [3.746, 6.698, 5.481], [6.582, 0.168, 8.158], [9.535, 3.882, 0.424], [5.331, 4.058, 6.885], [7.969, 9.75, 2.538]]}}, "run_times": ["melt and quench on the learned potential PET-MAD-S 1.6 (with VASP's single points, to correct its pressure), 6 runs (97 to 103 atoms): 5,691 to 6,583 s each on 4 vCPUs (AMD EPYC).", "r²SCAN+rVV10 relaxation in VASP, 6 runs (97 to 103 atoms): 444 to 2,624 s each on 16 vCPUs (AMD EPYC, Intel Xeon).", "r²SCAN response to a field in VASP, 4 runs (97 to 100 atoms): 1,545 to 2,789 s each on 16 vCPUs (AMD EPYC).", "r²SCAN+rVV10 force constants in VASP, 4 runs (97 to 100 atoms): 546 to 872 s each on 16 vCPUs (AMD EPYC, Intel Xeon).", "r²SCAN+rVV10 elastic constants in VASP, 6 runs (97 to 103 atoms): 770 to 1,611 s each on 16 vCPUs (AMD EPYC, Intel Xeon).", "HSE06 levels in VASP, 4 runs (97 to 100 atoms): 164 to 344 s each on 16 vCPUs (AMD EPYC, Intel Xeon).", "r²SCAN optical spectrum in VASP, 4 runs (97 to 100 atoms): 427 to 977 s each on 16 vCPUs (AMD EPYC, Intel Xeon).", "r²SCAN response to a field in VASP (again, by damped steps, as the Born charges had missed their sum rule) (100 atoms): 1,703 s on 16 vCPUs (Intel Xeon)."]}